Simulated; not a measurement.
{"formula": "C4HN5", "space_group": "P2_1/c", "property": "effective masses", "method": {"name": "r²SCAN+rVV10 without spin–orbit coupling or phonons, as the bare bands' conductivity masses, averaged over each edge's carriers at 300 K", "program": "The DFT code and BoltzTraP2 26.3.1"}, "notes": ["A carrier's mass is the harmonic mean over directions.", "The distance to the next band is the least at one k-point, among the states within 0.1 eV of the edge.", "Coordinates of k are in the reciprocal axes of the conventional cell.", "The remaining notes are on the crystal's structure and ground state.", "In a crystal of molecules, the gap in r²SCAN+rVV10 was typically 35 to 45% narrower than by G₀W₀ in our tests."], "caution": "Some of these results are doubtful; see the notes after them.", "values": {"electron_mass_mₑ": 2.7, "electron_masses_by_direction_mₑ": {"at 10° from the normal to the bc plane": 1.6, "along b": 2.7, "at 10° from c": 7.4}, "electron_density_of_states_mass_mₑ": 3.7, "effective_density_of_conduction_states_at_300_K_per_cm3": 1.8e+20, "conduction_bottom_at": "zone-boundary point k = (0.5, 0, 0)", "distance_to_the_next_conduction_band_eV": 0.02, "hole_mass_mₑ": 6.3, "hole_masses_by_direction_mₑ": {"at 10° from the normal to the ab plane": 3.6, "along b": 9.0, "at 10° from a": 11}, "hole_density_of_states_mass_mₑ": 6.5, "effective_density_of_valence_states_at_300_K_per_cm3": 4.1e+20, "valence_top_at": "zone-boundary point k = (0.5, 0, 0)", "distance_to_the_next_valence_band_eV": 0.0}, "structure": {"cell": {"a": 5.981, "b": 10.77, "c": 7.503, "beta": 93.9}, "sites": [["C", "4e", 0.0213, 0.1514, 0.3195], ["C", "4e", 0.1801, 0.7074, 0.2491], ["C", "4e", 0.1972, 0.0955, 0.2319], ["C", "4e", 0.2278, 0.0811, 0.0484], ["H", "4e", 0.3504, 0.0689, 0.6281], ["N", "4e", 0.0732, 0.1439, 0.4957], ["N", "4e", 0.2519, 0.0704, 0.8978], ["N", "4e", 0.2672, 0.0869, 0.5071], ["N", "4e", 0.3456, 0.7475, 0.8045], ["N", "4e", 0.3506, 0.0552, 0.3568]], "relaxed_in": "r²SCAN+rVV10", "starting_structure": "a measured one from the Crystallography Open Database"}, "ground_state": {"method": "r²SCAN+rVV10", "program": "dft", "energy_above_hull_meV_per_atom": 453, "magnetic_order": "none"}, "notes_on_the_results": {"notes": ["The remaining notes are on the crystal's structure and ground state.", "Its volume ends 5% smaller than in the measured structure from which it began. The calculation leaves out thermal and zero-point expansion."], "on_the_method": {"known_error": "We have no test on crystals of molecules or on bands as narrow as its holes', whose masses depend strongly on the functional, and whose real carriers often hop as small polarons."}}, "run_times": {"this_property": ["r²SCAN+rVV10 single point with band energies, 7 runs (40 atoms, 24 k-points): from 5 s (bands at 1 k-point) to 33 s (bands at 320 k-points) on 16 vCPUs, summing to 2.4 min.", "BoltzTraP2, band interpolation and Boltzmann transport (40 atoms, 8 bands, 445 irreducible k-points): 20 s on 4 vCPUs (AMD EPYC).", "Together these used 40 vCPU-minutes."]}}